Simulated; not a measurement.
{"formula": "Ag4InF7", "space_group": "P-1", "property": "dielectric response", "method": {"name": "r²SCAN perturbation theory, at 0 K", "program": "dft", "known_error": "In our tests against measurements, in r²SCAN, electronic permittivities under 5, in transition metals' compounds, were typically 10% off (4 crystals), and static ones from 20 to 40 were 16% off (20, mostly measured at room temperature)."}, "notes": ["In our tests on crystals that have gaps under 1.5 eV and no Pb or Bi, the electronic permittivity was up to 40% off.", "The indices and the reflectance, at normal incidence, hold well below the gap and above the vibrations, and the polarisability is by Clausius and Mossotti's relation. A single permittivity is a mean over directions, and the single index and the reflectance follow from the mean electronic permittivity. The principal indices are listed lowest first, and the birefringence is their spread.", "Tensors have x along a and y in the plane of a and b, and a Born tensor is that of the atom at its site's listed position, with a row for each direction of the field. An element's sites are numbered in the structure's order.", "The listed frequencies are harmonic, at Γ and transverse, with each degenerate set given once. Stability away from Γ wasn't calculated.", "The remaining notes are on the crystal's structure and ground state.", "r²SCAN puts Cu's and Ag's filled d levels too high, so such a compound's gap is typically 1 to 2 eV too narrow, and can close."], "caution": "Some of these results are doubtful; see the notes after them.", "values": {"static_permittivity": 21.1, "electronic_permittivity": 3.48, "ionic_permittivity": 17.6, "refractive_index": 1.86, "principal_refractive_indices": [1.8, 1.889, 1.902], "birefringence": 0.102, "reflectance_below_the_gap": 0.091, "electronic_polarisability_Å3_per_formula_unit": 18.7, "static_permittivity_tensor": [[19.4, 5.3, -14.3], [5.3, 19.2, -1.4], [-14.3, -1.4, 24.6]], "electronic_permittivity_tensor": [[3.61, -0.02, 0.01], [-0.02, 3.58, 0], [0.01, 0, 3.24]], "born_charges_e": [{"site": "Ag1", "mean": 1.3, "tensor": [[1.53, -0.03, 0.22], [0.04, 1.12, 0.11], [0.2, 0, 1.24]]}, {"site": "Ag2", "mean": 1.34, "tensor": [[1.64, -0.01, 0.24], [0.06, 1.31, -0.04], [0.15, -0.05, 1.06]]}, {"site": "In", "mean": 3.45, "tensor": [[3.27, 0.01, 0.1], [0, 2.87, -0.03], [0.05, 0.29, 4.21]]}, {"site": "F1", "mean": -1.3, "tensor": [[-1.94, 0.04, 0.05], [0.01, -0.69, -0.09], [0.04, -0.16, -1.25]]}, {"site": "F2", "mean": -1.27, "tensor": [[-1.09, -0.05, -0.1], [-0.14, -1.19, 0.26], [-0.16, 0.37, -1.52]]}, {"site": "F3", "mean": -1.18, "tensor": [[-1.02, -0.01, -0.07], [0.03, -1.13, -0.24], [-0.16, -0.38, -1.39]]}, {"site": "F4", "mean": -1.27, "tensor": [[-1.74, 0.07, -0.38], [0, -1.2, -0.02], [-0.08, -0.01, -0.87]]}], "infrared_active_frequencies_cm-1": [38, 52, 64, 70, 83, 103, 105, 119, 135, 143, 161, 183, 209, 264, 354, 425, 460, 561], "permittivity_that_each_adds": [7.49, 2.76, 1.27, 1.49, 0.95, 0.75, 0.67, 0.17, 0.13, 0.17, 0.23, 0.28, 0.33, 0.15, 0.39, 0.12, 0.17, 0.07], "other_optical_frequencies_cm-1": [39, 50, 69, 74, 101, 112, 121, 144, 166, 178, 198, 266, 338, 357, 468], "highest_polar_longitudinal_frequency_cm-1": 581}, "structure": {"cell": {"a": 4.141, "b": 5.452, "c": 8.52, "alpha": 90.06, "beta": 97.98, "gamma": 114.43}, "sites": [["Ag", "2i", 0.3044, 0.6512, 0.7035], ["Ag", "2i", 0.52, 0.1956, 0.6236], ["In", "1a", 0, 0, 0], ["F", "1d", 0.5, 0, 0], ["F", "2i", -0.0067, 0.8282, 0.2185], ["F", "2i", 0.2355, 0.3676, 0.1292], ["F", "2i", -0.125, 0.702, 0.5402]], "relaxed_in": "r²SCAN", "starting_structure": "a calculated one from the Alexandria database"}, "ground_state": {"method": "r²SCAN", "program": "dft", "energy_above_hull_meV_per_atom": 48, "magnetic_order": "none"}, "notes_on_the_results": {"notes": ["The least direct gap is only 0.72 eV in r²SCAN, whose gaps are usually too narrow, so the electronic permittivity and the figures that grow with it may be too large. In our tests r²SCAN's ε∞ was 7% above measurement in GaAs, but 29% in Cu₂O, whose band edge has d states.", "Of the 17.6 that the ions add to the mean permittivity, 7.49 comes from the vibration at 38 cm⁻¹ (kinetic energy 45% F, 31% Ag and 24% In), 2.76 from that at 52 cm⁻¹ (69% Ag, 19% F and 13% In) and 1.49 from that at 70 cm⁻¹ (65% F, 23% In and 13% Ag). The polar vibrations' mean frequency, weighted by what each adds and taken over inverse squares, is 49 cm⁻¹.", "The lowest optical vibration's kinetic energy is 45% F, 31% Ag and 24% In, and the highest one's 90% F and 10% In.", "The structure's symmetry forbids piezoelectricity.", "The remaining notes are on the crystal's structure and ground state.", "The crystal's relaxation moved far from the starting structure."]}, "run_times": {"this_property": ["r²SCAN DFPT Γ-point phonons, permittivity and Born charges with their ground state (12 atoms, 224 k-points, further k-points of its own for the field's response): 4.7 min on 16 vCPUs (AMD EPYC)."]}}